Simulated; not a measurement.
{"material": "amorphous Ti₀.₈Mg₀.₂O₁.₈ on GaN", "family": "amorphous insulators on GaN and silicon carbide", "design": {"channel": "GaN", "host": "Ti", "guest": "Mg", "share": 0.2, "nitrogen": 0}, "what": "one periodic stack of amorphous Ti₀.₈Mg₀.₂O₁.₈ and GaN(0001), with two interfaces", "formula": "Ga120Mg8Ti32H18N120O81", "method": "Quenched from the melt with the learned potential PET-MAD, and partly relaxed in r²SCAN with the channel's inner planes held. The barriers use this stack's line-up, HSE06 edges for the channel, and dielectric-dependent PBE0 edges for the vibrating glass. The channel is two mirrored halves, whose backs are capped with hydrogen and face each other across a gap.", "check_against_measurements": {"summary": "Barriers for holes were compared with 18 photoemission values from three groups, mostly of simple oxides on GaN. A change of insulator within one group's values was 0.63 eV off, against 1.03 eV for predicting no change, but among the metal oxides alone it was hardly better than predicting no change. Barriers for electrons failed the same check (1.6 eV off, no better than no change), and oxynitrides, the interface's own dipole and the other properties are unchecked.", "properties": {"barrier for holes": {"bar": "missed, with an error in a change of 0.63 eV, where 0.5 was allowed and predicting no change gives 1.03", "least_change_taken_as_resolved": "0.65 eV"}}, "failed": {"barrier for electrons": "an error in a change of 1.63 eV, against a bar of 0.50 and 1.60 for predicting no change"}}, "known_limit": "Against 12 measured cases on GaN and SiC, ten of this method's conduction edges were within about 0.8 eV, as often high as low. MgO's was about 3 eV too low, and that of an oxide of Al and Ti 1.5 eV too high. So a change in the barrier for electrons between insulators was no better than predicting none.", "caveats": ["By our own rule, a cell is partly crystallised if its cations' strongest Bragg peak is over half a perfect crystal's. Glassy ones have 0.15 to 0.4 of it, and some lie between.", "The hybrid's gaps of these glasses can miss those of real films by about 2 eV either way. Silica's is 9.9 eV against a measured 8.9 (Afanas'ev and Stesmans, 2000), and MgO's barriers on GaN are 2.3 eV for holes and 0.1 for electrons, against a measured 1.2 and 2.8 (Supardan and colleagues, 2019)."], "against_photoemission": "This very pair wasn't compared. In the check's TiO₂ on GaN, the insulator's conduction edge over the channel's valence edge is 0.53 eV above one group's measured value, and the barrier for holes is 0.34 eV above one group's measured value. This design may miss by another amount.", "quench_ps": 14.1, "partly_crystallised": false, "strongest_bragg_peak_of_the_cations": 0.212, "barriers_ev": {"electrons": 0.569, "holes": 1.225}, "r2scan_gap_at_one_k_point_ev": 2.293, "largest_force_left_ev_angstrom": 0.076, "structure_from_learned_potential": {"lattice_angstrom": [[9.567, 5.524, 0.0], [-9.567, 5.524, 0.0], [0.0, 0.0, 45.058]], "sites_fractional": [["Ga", 0.9986, 0.5006, 0.6229], ["Ga", 0.1687, 0.8347, 0.6249], ["Ga", 0.0, 0.0025, 0.6216], ["Ga", 0.1645, 0.3327, 0.6219], ["Ga", 0.3327, 0.6673, 0.6225], ["Ga", 0.3343, 0.1689, 0.6223], ["Ga", 0.4991, 0.5024, 0.623], ["Ga", 0.6652, 0.834, 0.6212], ["Ga", 0.501, 0.0028, 0.6212], ["Ga", 0.6644, 0.3344, 0.6223], ["Ga", 0.8329, 0.6676, 0.6213], ["Ga", 0.833, 0.167, 0.622], ["N", 0.166, 0.6686, 0.6094], ["N", 0.3317, 0.9992, 0.6088], ["N", 0.1671, 0.1668, 0.6082], ["N", 0.331, 0.4992, 0.6087], ["N", 0.4978, 0.8344, 0.6076], ["N", 0.4983, 0.3368, 0.6079], ["N", 0.6667, 0.6681, 0.608], ["N", 0.8332, 0.9996, 0.6077], ["N", 0.6685, 0.1695, 0.6079], ["N", 0.8325, 0.5008, 0.6084], ["N", 0.0028, 0.8355, 0.6091], ["N", 0.9987, 0.3346, 0.6083], ["Ga", 0.1666, 0.6673, 0.5657], ["Ga", 0.3326, 0.9994, 0.5653], ["Ga", 0.1671, 0.1667, 0.5649], ["Ga", 0.3333, 0.4998, 0.5652], ["Ga", 0.4995, 0.8334, 0.5647], ["Ga", 0.4998, 0.334, 0.565], ["Ga", 0.6665, 0.6666, 0.5648], ["Ga", 0.8333, 0.9999, 0.5647], ["Ga", 0.6672, 0.1673, 0.5649], ["Ga", 0.8333, 0.4997, 0.5651], ["Ga", 0.0011, 0.8338, 0.5654], ["Ga", 0.9997, 0.3337, 0.5651], ["N", 0.0, 0.5, 0.5509], ["N", 0.1667, 0.8333, 0.5509], ["N", 0.0, 0.0, 0.5509], ["N", 0.1667, 0.3333, 0.5509], ["N", 0.3333, 0.6667, 0.5509], ["N", 0.3333, 0.1667, 0.5509], ["N", 0.5, 0.5, 0.5509], ["N", 0.6667, 0.8333, 0.5509], ["N", 0.5, 0.0, 0.5509], ["N", 0.6667, 0.3333, 0.5509], ["N", 0.8333, 0.6667, 0.5509], ["N", 0.8333, 0.1667, 0.5509], ["Ga", 0.0, 0.5, 0.5074], ["Ga", 0.1667, 0.8333, 0.5074], ["Ga", 0.0, 0.0, 0.5074], ["Ga", 0.1667, 0.3333, 0.5074], ["Ga", 0.3333, 0.6667, 0.5074], ["Ga", 0.3333, 0.1667, 0.5074], ["Ga", 0.5, 0.5, 0.5074], ["Ga", 0.6667, 0.8333, 0.5074], ["Ga", 0.5, 0.0, 0.5074], ["Ga", 0.6667, 0.3333, 0.5074], ["Ga", 0.8333, 0.6667, 0.5074], ["Ga", 0.8333, 0.1667, 0.5074], ["N", 0.1667, 0.6667, 0.4932], ["N", 0.3333, 1.0, 0.4932], ["N", 0.1667, 0.1667, 0.4932], ["N", 0.3333, 0.5, 0.4932], ["N", 0.5, 0.8333, 0.4932], ["N", 0.5, 0.3333, 0.4932], ["N", 0.6667, 0.6667, 0.4932], ["N", 0.8333, 1.0, 0.4932], ["N", 0.6667, 0.1667, 0.4932], ["N", 0.8333, 0.5, 0.4932], ["N", 0.0, 0.8333, 0.4932], ["N", 1.0, 0.3333, 0.4932], ["Ga", 0.1667, 0.6667, 0.4498], ["Ga", 0.3333, 1.0, 0.4498], ["Ga", 0.1667, 0.1667, 0.4498], ["Ga", 0.3333, 0.5, 0.4498], ["Ga", 0.5, 0.8333, 0.4498], ["Ga", 0.5, 0.3333, 0.4498], ["Ga", 0.6667, 0.6667, 0.4498], ["Ga", 0.8333, 1.0, 0.4498], ["Ga", 0.6667, 0.1667, 0.4498], ["Ga", 0.8333, 0.5, 0.4498], ["Ga", 0.0, 0.8333, 0.4498], ["Ga", 1.0, 0.3333, 0.4498], ["N", 0.0, 0.5, 0.4356], ["N", 0.1667, 0.8333, 0.4356], ["N", 0.0, 0.0, 0.4356], ["N", 0.1667, 0.3333, 0.4356], ["N", 0.3333, 0.6667, 0.4356], ["N", 0.3333, 0.1667, 0.4356], ["N", 0.5, 0.5, 0.4356], ["N", 0.6667, 0.8333, 0.4356], ["N", 0.5, 0.0, 0.4356], ["N", 0.6667, 0.3333, 0.4356], ["N", 0.8333, 0.6667, 0.4356], ["N", 0.8333, 0.1667, 0.4356], ["Ga", 0.0, 0.5, 0.3921], ["Ga", 0.1667, 0.8333, 0.3921], ["Ga", 0.0, 0.0, 0.3921], ["Ga", 0.1667, 0.3333, 0.3921], ["Ga", 0.3333, 0.6667, 0.3921], ["Ga", 0.3333, 0.1667, 0.3921], ["Ga", 0.5, 0.5, 0.3921], ["Ga", 0.6667, 0.8333, 0.3921], ["Ga", 0.5, 0.0, 0.3921], ["Ga", 0.6667, 0.3333, 0.3921], ["Ga", 0.8333, 0.6667, 0.3921], ["Ga", 0.8333, 0.1667, 0.3921], ["N", 0.1667, 0.6667, 0.3779], ["N", 0.3333, 1.0, 0.3779], ["N", 0.1667, 0.1667, 0.3779], ["N", 0.3333, 0.5, 0.3779], ["N", 0.5, 0.8333, 0.3779], ["N", 0.5, 0.3333, 0.3779], ["N", 0.6667, 0.6667, 0.3779], ["N", 0.8333, 1.0, 0.3779], ["N", 0.6667, 0.1667, 0.3779], ["N", 0.8333, 0.5, 0.3779], ["N", 0.0, 0.8333, 0.3779], ["N", 1.0, 0.3333, 0.3779], ["H", 0.3333, 1.0, 0.3553], ["H", 0.1667, 0.1667, 0.3553], ["H", 0.3333, 0.5, 0.3553], ["H", 0.5, 0.8333, 0.3553], ["H", 0.6667, 0.6667, 0.3553], ["H", 0.6667, 0.1667, 0.3553], ["H", 0.8333, 0.5, 0.3553], ["H", 0.0, 0.8333, 0.3553], ["H", 1.0, 0.3333, 0.3553], ["Ga", 0.0076, 0.5086, 0.9984], ["Ga", 0.1729, 0.8409, 0.9981], ["Ga", 0.0015, 0.0036, 0.0015], ["Ga", 0.1717, 0.3397, 0.0008], ["Ga", 0.3398, 0.6707, 0.0017], ["Ga", 0.3374, 0.1747, 0.9999], ["Ga", 0.5051, 0.5069, 0.0015], ["Ga", 0.6721, 0.8391, 0.0003], ["Ga", 0.5055, 0.0056, 0.0011], ["Ga", 0.6706, 0.3355, 0.9995], ["Ga", 0.8408, 0.6722, 0.9989], ["Ga", 0.8345, 0.1703, 0.999], ["N", 0.1728, 0.6751, 0.0141], ["N", 0.337, 0.0069, 0.0136], ["N", 0.1686, 0.1714, 0.0145], ["N", 0.3375, 0.5042, 0.0159], ["N", 0.5059, 0.8385, 0.0149], ["N", 0.505, 0.3387, 0.0141], ["N", 0.6745, 0.6718, 0.0142], ["N", 0.8361, 0.0055, 0.0146], ["N", 0.67, 0.1708, 0.0154], ["N", 0.8382, 0.5039, 0.0129], ["N", 0.0063, 0.8376, 0.0143], ["N", 0.0029, 0.3388, 0.013], ["Ga", 0.1672, 0.668, 0.0572], ["Ga", 0.3333, 0.0005, 0.0572], ["Ga", 0.1671, 0.1674, 0.0577], ["Ga", 0.3338, 0.5004, 0.0584], ["Ga", 0.5011, 0.8341, 0.0578], ["Ga", 0.5009, 0.3337, 0.0574], ["Ga", 0.6683, 0.6675, 0.0574], ["Ga", 0.8334, 0.0009, 0.0576], ["Ga", 0.6673, 0.1673, 0.0578], ["Ga", 0.8341, 0.5005, 0.0567], ["Ga", 0.0011, 0.8334, 0.0574], ["Ga", 1.0, 0.3341, 0.0568], ["N", 0.0, 0.5, 0.0718], ["N", 0.1667, 0.8333, 0.0718], ["N", 0.0, 0.0, 0.0718], ["N", 0.1667, 0.3333, 0.0718], ["N", 0.3333, 0.6667, 0.0718], ["N", 0.3333, 0.1667, 0.0718], ["N", 0.5, 0.5, 0.0718], ["N", 0.6667, 0.8333, 0.0718], ["N", 0.5, 0.0, 0.0718], ["N", 0.6667, 0.3333, 0.0718], ["N", 0.8333, 0.6667, 0.0718], ["N", 0.8333, 0.1667, 0.0718], ["Ga", 0.0, 0.5, 0.1153], ["Ga", 0.1667, 0.8333, 0.1153], ["Ga", 0.0, 0.0, 0.1153], ["Ga", 0.1667, 0.3333, 0.1153], ["Ga", 0.3333, 0.6667, 0.1153], ["Ga", 0.3333, 0.1667, 0.1153], ["Ga", 0.5, 0.5, 0.1153], ["Ga", 0.6667, 0.8333, 0.1153], ["Ga", 0.5, 0.0, 0.1153], ["Ga", 0.6667, 0.3333, 0.1153], ["Ga", 0.8333, 0.6667, 0.1153], ["Ga", 0.8333, 0.1667, 0.1153], ["N", 0.1667, 0.6667, 0.1295], ["N", 0.3333, 1.0, 0.1295], ["N", 0.1667, 0.1667, 0.1295], ["N", 0.3333, 0.5, 0.1295], ["N", 0.5, 0.8333, 0.1295], ["N", 0.5, 0.3333, 0.1295], ["N", 0.6667, 0.6667, 0.1295], ["N", 0.8333, 1.0, 0.1295], ["N", 0.6667, 0.1667, 0.1295], ["N", 0.8333, 0.5, 0.1295], ["N", 0.0, 0.8333, 0.1295], ["N", 1.0, 0.3333, 0.1295], ["Ga", 0.1667, 0.6667, 0.1729], ["Ga", 0.3333, 1.0, 0.1729], ["Ga", 0.1667, 0.1667, 0.1729], ["Ga", 0.3333, 0.5, 0.1729], ["Ga", 0.5, 0.8333, 0.1729], ["Ga", 0.5, 0.3333, 0.1729], ["Ga", 0.6667, 0.6667, 0.1729], ["Ga", 0.8333, 1.0, 0.1729], ["Ga", 0.6667, 0.1667, 0.1729], ["Ga", 0.8333, 0.5, 0.1729], ["Ga", 0.0, 0.8333, 0.1729], ["Ga", 1.0, 0.3333, 0.1729], ["N", 0.0, 0.5, 0.1871], ["N", 0.1667, 0.8333, 0.1871], ["N", 0.0, 0.0, 0.1871], ["N", 0.1667, 0.3333, 0.1871], ["N", 0.3333, 0.6667, 0.1871], ["N", 0.3333, 0.1667, 0.1871], ["N", 0.5, 0.5, 0.1871], ["N", 0.6667, 0.8333, 0.1871], ["N", 0.5, 0.0, 0.1871], ["N", 0.6667, 0.3333, 0.1871], ["N", 0.8333, 0.6667, 0.1871], ["N", 0.8333, 0.1667, 0.1871], ["Ga", 0.0, 0.5, 0.2306], ["Ga", 0.1667, 0.8333, 0.2306], ["Ga", 0.0, 0.0, 0.2306], ["Ga", 0.1667, 0.3333, 0.2306], ["Ga", 0.3333, 0.6667, 0.2306], ["Ga", 0.3333, 0.1667, 0.2306], ["Ga", 0.5, 0.5, 0.2306], ["Ga", 0.6667, 0.8333, 0.2306], ["Ga", 0.5, 0.0, 0.2306], ["Ga", 0.6667, 0.3333, 0.2306], ["Ga", 0.8333, 0.6667, 0.2306], ["Ga", 0.8333, 0.1667, 0.2306], ["N", 0.1667, 0.6667, 0.2448], ["N", 0.3333, 1.0, 0.2448], ["N", 0.1667, 0.1667, 0.2448], ["N", 0.3333, 0.5, 0.2448], ["N", 0.5, 0.8333, 0.2448], ["N", 0.5, 0.3333, 0.2448], ["N", 0.6667, 0.6667, 0.2448], ["N", 0.8333, 1.0, 0.2448], ["N", 0.6667, 0.1667, 0.2448], ["N", 0.8333, 0.5, 0.2448], ["N", 0.0, 0.8333, 0.2448], ["N", 1.0, 0.3333, 0.2448], ["H", 0.3333, 1.0, 0.2674], ["H", 0.1667, 0.1667, 0.2674], ["H", 0.3333, 0.5, 0.2674], ["H", 0.5, 0.8333, 0.2674], ["H", 0.6667, 0.6667, 0.2674], ["H", 0.6667, 0.1667, 0.2674], ["H", 0.8333, 0.5, 0.2674], ["H", 0.0, 0.8333, 0.2674], ["H", 1.0, 0.3333, 0.2674], ["O", 0.9935, 0.4979, 0.6635], ["O", 0.1159, 0.6378, 0.7184], ["O", 0.5338, 0.5183, 0.8609], ["O", 0.492, 0.8354, 0.7057], ["O", 0.6641, 0.307, 0.9594], ["O", 0.3612, 0.1835, 0.8601], ["Mg", 0.6703, 0.5179, 0.6853], ["O", 0.9479, 0.3036, 0.8605], ["O", 0.4888, 0.8023, 0.9108], ["O", 0.9921, 0.9912, 0.9608], ["Mg", 0.1661, 0.0259, 0.9381], ["O", 0.013, 0.8635, 0.9137], ["Ti", 0.9382, 0.195, 0.8941], ["O", 0.1949, 0.5999, 0.8583], ["O", 0.1255, 0.4662, 0.7576], ["Ti", 0.7877, 0.1615, 0.7338], ["Ti", 0.4711, 0.6555, 0.6863], ["O", 0.3423, 0.6658, 0.6632], ["Mg", 0.8014, 0.5564, 0.7967], ["Ti", 0.6293, 0.9735, 0.6844], ["Ti", 0.357, 0.3272, 0.8761], ["O", 0.203, 0.028, 0.7578], ["O", 0.7162, 0.8918, 0.8233], ["O", 0.578, 0.1447, 0.8407], ["O", 0.9329, 0.5891, 0.9028], ["O", 0.8098, 0.4838, 0.7105], ["O", 0.1268, 0.2895, 0.6619], ["O", 0.9807, 0.311, 0.7101], ["O", 0.7658, 0.1813, 0.9011], ["Ti", 0.1162, 0.1223, 0.7613], ["O", 0.4951, 0.3954, 0.9083], ["O", 0.3575, 0.6774, 0.961], ["O", 0.3519, 0.1652, 0.6628], ["O", 0.8692, 0.9983, 0.9091], ["O", 0.27, 0.3224, 0.7608], ["O", 0.9422, 0.8359, 0.7174], ["Ti", 0.5227, 0.6819, 0.9342], ["Ti", 0.5498, 0.2137, 0.8055], ["Ti", 0.3054, 0.0041, 0.8438], ["O", 0.893, 0.185, 0.8021], ["O", 0.3518, 0.5261, 0.9162], ["O", 0.9871, 0.5833, 0.7829], ["Mg", 0.5761, 0.6016, 0.7739], ["O", 0.5083, 0.0051, 0.9601], ["Ti", 0.3548, 0.7417, 0.8789], ["O", 0.5286, 0.1466, 0.9074], ["O", 0.054, 0.3717, 0.9117], ["O", 0.5356, 0.3315, 0.7125], ["Ti", 0.7732, 0.9776, 0.788], ["Ti", 0.9699, 0.4811, 0.7018], ["O", 0.676, 0.5006, 0.7613], ["Ti", 0.7799, 0.8402, 0.7291], ["Ti", 0.6646, 0.5421, 0.8879], ["Ti", 0.3543, 0.3594, 0.9384], ["O", 0.7655, 0.3632, 0.8071], ["O", 0.6396, 0.3354, 0.6621], ["Ti", 0.6442, 0.7103, 0.84], ["O", 0.9259, 0.0025, 0.7649], ["Mg", 0.0218, 0.496, 0.8816], ["O", 0.136, 0.1782, 0.8031], ["O", 0.0002, 0.1125, 0.862], ["Ti", 0.4927, 0.1837, 0.6842], ["Ti", 0.6436, 0.2203, 0.8778], ["O", 0.6836, 0.8013, 0.7644], ["Ti", 0.0365, 0.2411, 0.832], ["Ti", 0.1859, 0.515, 0.9363], ["Ti", 0.1909, 0.3847, 0.7314], ["Ti", 0.852, 0.869, 0.9348], ["Ti", 0.9921, 0.1663, 0.6838], ["O", 0.3991, 0.5324, 0.7977], ["O", 0.2019, 0.3753, 0.9603], ["O", 0.9954, 0.9962, 0.6643], ["O", 0.3182, 0.1955, 0.9593], ["O", 0.8769, 0.6908, 0.9581], ["O", 0.5159, 0.5393, 0.6634], ["O", 0.3525, 0.8935, 0.8672], ["O", 0.6359, 0.8385, 0.6616], ["O", 0.6801, 0.8237, 0.9593], ["O", 0.8413, 0.6835, 0.6628], ["Mg", 0.2911, 0.8206, 0.7021], ["O", 0.4929, 0.5131, 0.9607], ["O", 0.2563, 0.3664, 0.8428], ["O", 0.7814, 0.7315, 0.8653], ["O", 0.5176, 0.028, 0.6624], ["O", 0.707, 0.4071, 0.8756], ["O", 0.8356, 0.3309, 0.7531], ["O", 0.3837, 0.0366, 0.7143], ["O", 0.3747, 0.0417, 0.803], ["O", 0.4748, 0.3277, 0.8074], ["O", 0.8316, 0.1332, 0.6625], ["O", 0.2314, 0.2396, 0.9063], ["Ti", 0.2815, 0.5805, 0.8244], ["O", 0.651, 0.6879, 0.7106], ["Ti", 0.155, 0.6476, 0.7636], ["Ti", 0.0132, 0.6956, 0.9331], ["O", 0.2671, 0.6884, 0.7974], ["O", 0.1911, 0.861, 0.956], ["O", 0.5475, 0.1944, 0.7634], ["O", 0.0515, 0.5508, 0.9581], ["O", 0.6919, 0.6384, 0.8101], ["Ti", 0.991, 0.836, 0.6796], ["Mg", 0.9734, 0.9151, 0.872], ["Mg", 0.3563, 0.8391, 0.9402], ["O", 0.153, 0.8357, 0.6675], ["O", 0.1009, 0.183, 0.7216], ["O", 0.29, 0.8328, 0.7514], ["O", 0.6764, 0.6807, 0.9168], ["O", 0.688, 0.047, 0.7646], ["O", 0.6654, 0.1568, 0.7089], ["Ti", 0.3214, 0.3445, 0.8036], ["O", 0.8046, 0.1592, 0.9592], ["O", 0.0902, 0.4243, 0.8136], ["Ti", 0.6697, 0.3654, 0.7395], ["O", 0.7965, 0.0075, 0.7119], ["Ti", 0.3623, 0.0192, 0.7548], ["Ti", 0.9228, 0.374, 0.7912], ["Ti", 0.6565, 0.1606, 0.941], ["O", 0.2117, 0.6776, 0.913], ["O", 0.4518, 0.7009, 0.8481], ["O", 0.1281, 0.926, 0.8469], ["O", 0.339, 0.5213, 0.7136]]}, "structure_after_r2scan": {"lattice_angstrom": [[9.567, 5.524, 0.0], [-9.567, 5.524, 0.0], [0.0, 0.0, 45.058]], "sites_fractional": [["Ga", 0.9965, 0.4975, 0.623], ["Ga", 0.1665, 0.8317, 0.625], ["Ga", 0.998, 0.9991, 0.6218], ["Ga", 0.1622, 0.3294, 0.6223], ["Ga", 0.3311, 0.6642, 0.6226], ["Ga", 0.3328, 0.1658, 0.6226], ["Ga", 0.4972, 0.4993, 0.6228], ["Ga", 0.6636, 0.8314, 0.6212], ["Ga", 0.4988, 0.9996, 0.6212], ["Ga", 0.6623, 0.3307, 0.6227], ["Ga", 0.8303, 0.6642, 0.6215], ["Ga", 0.8311, 0.1638, 0.6222], ["N", 0.1642, 0.6657, 0.6096], ["N", 0.33, 0.9965, 0.6088], ["N", 0.1655, 0.164, 0.6084], ["N", 0.3289, 0.496, 0.6087], ["N", 0.4963, 0.8317, 0.6077], ["N", 0.4967, 0.3336, 0.608], ["N", 0.6648, 0.6656, 0.608], ["N", 0.8318, 0.9971, 0.6077], ["N", 0.6666, 0.1665, 0.608], ["N", 0.8304, 0.4977, 0.6086], ["N", 0.0005, 0.8323, 0.6092], ["N", 0.9969, 0.3317, 0.6084], ["Ga", 0.1664, 0.667, 0.5658], ["Ga", 0.3324, 0.9991, 0.5654], ["Ga", 0.1669, 0.1665, 0.5651], ["Ga", 0.3329, 0.4994, 0.5653], ["Ga", 0.4993, 0.8332, 0.5648], ["Ga", 0.4996, 0.3337, 0.5651], ["Ga", 0.6664, 0.6664, 0.5649], ["Ga", 0.8332, 0.9997, 0.5648], ["Ga", 0.6671, 0.1671, 0.565], ["Ga", 0.8329, 0.4994, 0.5653], ["Ga", 0.0008, 0.8334, 0.5654], ["Ga", 0.9996, 0.3333, 0.5652], ["N", 0.0, 0.5, 0.5509], ["N", 0.1667, 0.8333, 0.5509], ["N", 0.0, 0.0, 0.5509], ["N", 0.1667, 0.3333, 0.5509], ["N", 0.3333, 0.6667, 0.5509], ["N", 0.3333, 0.1667, 0.5509], ["N", 0.5, 0.5, 0.5509], ["N", 0.6667, 0.8333, 0.5509], ["N", 0.5, 0.0, 0.5509], ["N", 0.6667, 0.3333, 0.5509], ["N", 0.8333, 0.6667, 0.5509], ["N", 0.8333, 0.1667, 0.5509], ["Ga", 0.0, 0.5, 0.5074], ["Ga", 0.1667, 0.8333, 0.5074], ["Ga", 0.0, 0.0, 0.5074], ["Ga", 0.1667, 0.3333, 0.5074], ["Ga", 0.3333, 0.6667, 0.5074], ["Ga", 0.3333, 0.1667, 0.5074], ["Ga", 0.5, 0.5, 0.5074], ["Ga", 0.6667, 0.8333, 0.5074], ["Ga", 0.5, 0.0, 0.5074], ["Ga", 0.6667, 0.3333, 0.5074], ["Ga", 0.8333, 0.6667, 0.5074], ["Ga", 0.8333, 0.1667, 0.5074], ["N", 0.1667, 0.6667, 0.4932], ["N", 0.3333, 1.0, 0.4932], ["N", 0.1667, 0.1667, 0.4932], ["N", 0.3333, 0.5, 0.4932], ["N", 0.5, 0.8333, 0.4932], ["N", 0.5, 0.3333, 0.4932], ["N", 0.6667, 0.6667, 0.4932], ["N", 0.8333, 1.0, 0.4932], ["N", 0.6667, 0.1667, 0.4932], ["N", 0.8333, 0.5, 0.4932], ["N", 0.0, 0.8333, 0.4932], ["N", 1.0, 0.3333, 0.4932], ["Ga", 0.1667, 0.6667, 0.4498], ["Ga", 0.3333, 1.0, 0.4498], ["Ga", 0.1667, 0.1667, 0.4498], ["Ga", 0.3333, 0.5, 0.4498], ["Ga", 0.5, 0.8333, 0.4498], ["Ga", 0.5, 0.3333, 0.4498], ["Ga", 0.6667, 0.6667, 0.4498], ["Ga", 0.8333, 1.0, 0.4498], ["Ga", 0.6667, 0.1667, 0.4498], ["Ga", 0.8333, 0.5, 0.4498], ["Ga", 0.0, 0.8333, 0.4498], ["Ga", 1.0, 0.3333, 0.4498], ["N", 0.0, 0.5, 0.4356], ["N", 0.1667, 0.8333, 0.4356], ["N", 0.0, 0.0, 0.4356], ["N", 0.1667, 0.3333, 0.4356], ["N", 0.3333, 0.6667, 0.4356], ["N", 0.3333, 0.1667, 0.4356], ["N", 0.5, 0.5, 0.4356], ["N", 0.6667, 0.8333, 0.4356], ["N", 0.5, 0.0, 0.4356], ["N", 0.6667, 0.3333, 0.4356], ["N", 0.8333, 0.6667, 0.4356], ["N", 0.8333, 0.1667, 0.4356], ["Ga", 0.0, 0.5, 0.3921], ["Ga", 0.1667, 0.8333, 0.3921], ["Ga", 0.0, 0.0, 0.3921], ["Ga", 0.1667, 0.3333, 0.3921], ["Ga", 0.3333, 0.6667, 0.3921], ["Ga", 0.3333, 0.1667, 0.3921], ["Ga", 0.5, 0.5, 0.3921], ["Ga", 0.6667, 0.8333, 0.3921], ["Ga", 0.5, 0.0, 0.3921], ["Ga", 0.6667, 0.3333, 0.3921], ["Ga", 0.8333, 0.6667, 0.3921], ["Ga", 0.8333, 0.1667, 0.3921], ["N", 0.1667, 0.6667, 0.3779], ["N", 0.3333, 1.0, 0.3779], ["N", 0.1667, 0.1667, 0.3779], ["N", 0.3333, 0.5, 0.3779], ["N", 0.5, 0.8333, 0.3779], ["N", 0.5, 0.3333, 0.3779], ["N", 0.6667, 0.6667, 0.3779], ["N", 0.8333, 1.0, 0.3779], ["N", 0.6667, 0.1667, 0.3779], ["N", 0.8333, 0.5, 0.3779], ["N", 0.0, 0.8333, 0.3779], ["N", 1.0, 0.3333, 0.3779], ["H", 0.3333, 1.0, 0.3553], ["H", 0.1667, 0.1667, 0.3553], ["H", 0.3333, 0.5, 0.3553], ["H", 0.5, 0.8333, 0.3553], ["H", 0.6667, 0.6667, 0.3553], ["H", 0.6667, 0.1667, 0.3553], ["H", 0.8333, 0.5, 0.3553], ["H", 0.0, 0.8333, 0.3553], ["H", 1.0, 0.3333, 0.3553], ["Ga", 0.0054, 0.5054, 0.9989], ["Ga", 0.1709, 0.8374, 0.9984], ["Ga", 0.9988, 0.0002, 0.0016], ["Ga", 0.1694, 0.3367, 0.001], ["Ga", 0.3375, 0.6675, 0.0018], ["Ga", 0.3346, 0.1713, 0.9998], ["Ga", 0.5025, 0.5033, 0.0013], ["Ga", 0.6698, 0.8355, 0.0002], ["Ga", 0.5034, 0.0022, 0.0012], ["Ga", 0.6686, 0.3321, 0.9995], ["Ga", 0.8389, 0.6689, 0.9991], ["Ga", 0.8323, 0.1669, 0.9992], ["N", 0.1711, 0.672, 0.0142], ["N", 0.3353, 0.0044, 0.0135], ["N", 0.1665, 0.1684, 0.0144], ["N", 0.3358, 0.5013, 0.0159], ["N", 0.5041, 0.8354, 0.0148], ["N", 0.5028, 0.3355, 0.0138], ["N", 0.6722, 0.6684, 0.014], ["N", 0.8337, 0.002, 0.0146], ["N", 0.668, 0.1679, 0.0154], ["N", 0.8361, 0.5008, 0.013], ["N", 0.0045, 0.8346, 0.0143], ["N", 0.0006, 0.3359, 0.0131], ["Ga", 0.167, 0.6677, 0.0574], ["Ga", 0.3331, 0.0003, 0.0572], ["Ga", 0.1667, 0.167, 0.0577], ["Ga", 0.3336, 0.5002, 0.0583], ["Ga", 0.5009, 0.8338, 0.0578], ["Ga", 0.5006, 0.3334, 0.0573], ["Ga", 0.6679, 0.6671, 0.0574], ["Ga", 0.833, 0.0005, 0.0576], ["Ga", 0.667, 0.1669, 0.0578], ["Ga", 0.8337, 0.5001, 0.0569], ["Ga", 0.0008, 0.8331, 0.0574], ["Ga", 0.9996, 0.3337, 0.057], ["N", 0.0, 0.5, 0.0718], ["N", 0.1667, 0.8333, 0.0718], ["N", 0.0, 0.0, 0.0718], ["N", 0.1667, 0.3333, 0.0718], ["N", 0.3333, 0.6667, 0.0718], ["N", 0.3333, 0.1667, 0.0718], ["N", 0.5, 0.5, 0.0718], ["N", 0.6667, 0.8333, 0.0718], ["N", 0.5, 0.0, 0.0718], ["N", 0.6667, 0.3333, 0.0718], ["N", 0.8333, 0.6667, 0.0718], ["N", 0.8333, 0.1667, 0.0718], ["Ga", 0.0, 0.5, 0.1153], ["Ga", 0.1667, 0.8333, 0.1153], ["Ga", 0.0, 0.0, 0.1153], ["Ga", 0.1667, 0.3333, 0.1153], ["Ga", 0.3333, 0.6667, 0.1153], ["Ga", 0.3333, 0.1667, 0.1153], ["Ga", 0.5, 0.5, 0.1153], ["Ga", 0.6667, 0.8333, 0.1153], ["Ga", 0.5, 0.0, 0.1153], ["Ga", 0.6667, 0.3333, 0.1153], ["Ga", 0.8333, 0.6667, 0.1153], ["Ga", 0.8333, 0.1667, 0.1153], ["N", 0.1667, 0.6667, 0.1295], ["N", 0.3333, 1.0, 0.1295], ["N", 0.1667, 0.1667, 0.1295], ["N", 0.3333, 0.5, 0.1295], ["N", 0.5, 0.8333, 0.1295], ["N", 0.5, 0.3333, 0.1295], ["N", 0.6667, 0.6667, 0.1295], ["N", 0.8333, 1.0, 0.1295], ["N", 0.6667, 0.1667, 0.1295], ["N", 0.8333, 0.5, 0.1295], ["N", 0.0, 0.8333, 0.1295], ["N", 1.0, 0.3333, 0.1295], ["Ga", 0.1667, 0.6667, 0.1729], ["Ga", 0.3333, 1.0, 0.1729], ["Ga", 0.1667, 0.1667, 0.1729], ["Ga", 0.3333, 0.5, 0.1729], ["Ga", 0.5, 0.8333, 0.1729], ["Ga", 0.5, 0.3333, 0.1729], ["Ga", 0.6667, 0.6667, 0.1729], ["Ga", 0.8333, 1.0, 0.1729], ["Ga", 0.6667, 0.1667, 0.1729], ["Ga", 0.8333, 0.5, 0.1729], ["Ga", 0.0, 0.8333, 0.1729], ["Ga", 1.0, 0.3333, 0.1729], ["N", 0.0, 0.5, 0.1871], ["N", 0.1667, 0.8333, 0.1871], ["N", 0.0, 0.0, 0.1871], ["N", 0.1667, 0.3333, 0.1871], ["N", 0.3333, 0.6667, 0.1871], ["N", 0.3333, 0.1667, 0.1871], ["N", 0.5, 0.5, 0.1871], ["N", 0.6667, 0.8333, 0.1871], ["N", 0.5, 0.0, 0.1871], ["N", 0.6667, 0.3333, 0.1871], ["N", 0.8333, 0.6667, 0.1871], ["N", 0.8333, 0.1667, 0.1871], ["Ga", 0.0, 0.5, 0.2306], ["Ga", 0.1667, 0.8333, 0.2306], ["Ga", 0.0, 0.0, 0.2306], ["Ga", 0.1667, 0.3333, 0.2306], ["Ga", 0.3333, 0.6667, 0.2306], ["Ga", 0.3333, 0.1667, 0.2306], ["Ga", 0.5, 0.5, 0.2306], ["Ga", 0.6667, 0.8333, 0.2306], ["Ga", 0.5, 0.0, 0.2306], ["Ga", 0.6667, 0.3333, 0.2306], ["Ga", 0.8333, 0.6667, 0.2306], ["Ga", 0.8333, 0.1667, 0.2306], ["N", 0.1667, 0.6667, 0.2448], ["N", 0.3333, 1.0, 0.2448], ["N", 0.1667, 0.1667, 0.2448], ["N", 0.3333, 0.5, 0.2448], ["N", 0.5, 0.8333, 0.2448], ["N", 0.5, 0.3333, 0.2448], ["N", 0.6667, 0.6667, 0.2448], ["N", 0.8333, 1.0, 0.2448], ["N", 0.6667, 0.1667, 0.2448], ["N", 0.8333, 0.5, 0.2448], ["N", 0.0, 0.8333, 0.2448], ["N", 1.0, 0.3333, 0.2448], ["H", 0.3333, 1.0, 0.2674], ["H", 0.1667, 0.1667, 0.2674], ["H", 0.3333, 0.5, 0.2674], ["H", 0.5, 0.8333, 0.2674], ["H", 0.6667, 0.6667, 0.2674], ["H", 0.6667, 0.1667, 0.2674], ["H", 0.8333, 0.5, 0.2674], ["H", 0.0, 0.8333, 0.2674], ["H", 1.0, 0.3333, 0.2674], ["O", 0.9875, 0.4886, 0.6635], ["O", 0.1115, 0.6252, 0.7185], ["O", 0.5235, 0.5032, 0.8608], ["O", 0.4879, 0.8247, 0.7059], ["O", 0.6611, 0.2999, 0.9594], ["O", 0.3475, 0.1669, 0.8604], ["Mg", 0.6652, 0.5056, 0.6858], ["O", 0.9426, 0.2919, 0.8609], ["O", 0.4808, 0.7931, 0.9107], ["O", 0.9845, 0.9814, 0.961], ["Mg", 0.1569, 0.012, 0.939], ["O", 0.0059, 0.8527, 0.9138], ["Ti", 0.933, 0.1853, 0.8945], ["O", 0.1871, 0.5837, 0.8591], ["O", 0.1234, 0.4528, 0.7573], ["Ti", 0.7807, 0.1467, 0.7343], ["Ti", 0.4678, 0.6443, 0.6862], ["O", 0.3399, 0.6569, 0.6632], ["Mg", 0.7949, 0.5425, 0.7965], ["Ti", 0.6238, 0.9627, 0.6845], ["Ti", 0.3474, 0.3146, 0.8758], ["O", 0.1949, 0.0122, 0.7577], ["O", 0.7065, 0.8757, 0.8233], ["O", 0.5673, 0.131, 0.8414], ["O", 0.9252, 0.5784, 0.9032], ["O", 0.8045, 0.47, 0.7112], ["O", 0.1219, 0.2822, 0.6621], ["O", 0.9738, 0.2991, 0.7103], ["O", 0.7609, 0.1732, 0.9017], ["Ti", 0.1096, 0.1091, 0.7609], ["O", 0.4834, 0.3827, 0.9083], ["O", 0.3508, 0.6702, 0.961], ["O", 0.3475, 0.1559, 0.6629], ["O", 0.8623, 0.9872, 0.9091], ["O", 0.2662, 0.3085, 0.7603], ["O", 0.9376, 0.8242, 0.7175], ["Ti", 0.515, 0.6725, 0.9345], ["Ti", 0.5391, 0.1975, 0.8062], ["Ti", 0.2924, 0.9883, 0.844], ["O", 0.8824, 0.1698, 0.8026], ["O", 0.343, 0.5185, 0.9163], ["O", 0.9791, 0.5663, 0.7825], ["Mg", 0.5694, 0.5875, 0.7744], ["O", 0.5042, 0.9969, 0.9602], ["Ti", 0.347, 0.7293, 0.8792], ["O", 0.5212, 0.134, 0.9079], ["O", 0.0459, 0.3633, 0.9121], ["O", 0.5299, 0.3178, 0.7129], ["Ti", 0.7643, 0.9618, 0.788], ["Ti", 0.9654, 0.4694, 0.7019], ["O", 0.6686, 0.4866, 0.7613], ["Ti", 0.7754, 0.8288, 0.729], ["Ti", 0.6537, 0.5287, 0.8882], ["Ti", 0.343, 0.3492, 0.9384], ["O", 0.7561, 0.3498, 0.8077], ["O", 0.6353, 0.3246, 0.6625], ["Ti", 0.6347, 0.6944, 0.84], ["O", 0.9184, 0.9941, 0.7642], ["Mg", 0.0124, 0.4839, 0.8818], ["O", 0.1271, 0.1664, 0.8023], ["O", 0.9929, 0.1002, 0.8621], ["Ti", 0.4871, 0.1716, 0.6845], ["Ti", 0.6361, 0.2072, 0.8784], ["O", 0.681, 0.7864, 0.7645], ["Ti", 0.0286, 0.2271, 0.8322], ["Ti", 0.1787, 0.5077, 0.9365], ["Ti", 0.1883, 0.373, 0.7311], ["Ti", 0.845, 0.8582, 0.9351], ["Ti", 0.9864, 0.1574, 0.6838], ["O", 0.3925, 0.5191, 0.7979], ["O", 0.194, 0.3678, 0.9604], ["O", 0.9897, 0.9876, 0.6642], ["O", 0.3091, 0.1863, 0.959], ["O", 0.8702, 0.6837, 0.9581], ["O", 0.5122, 0.5285, 0.6634], ["O", 0.3417, 0.8799, 0.8673], ["O", 0.6334, 0.8299, 0.6616], ["O", 0.6737, 0.8145, 0.9593], ["O", 0.8365, 0.6746, 0.663], ["Mg", 0.2861, 0.8082, 0.7034], ["O", 0.4837, 0.5037, 0.9605], ["O", 0.2467, 0.3534, 0.8423], ["O", 0.7711, 0.7168, 0.8657], ["O", 0.5136, 0.019, 0.6624], ["O", 0.6978, 0.3944, 0.8763], ["O", 0.8258, 0.3135, 0.7539], ["O", 0.3791, 0.0233, 0.7145], ["O", 0.3646, 0.0264, 0.8034], ["O", 0.4659, 0.3135, 0.8076], ["O", 0.8269, 0.126, 0.6625], ["O", 0.2206, 0.2341, 0.9059], ["Ti", 0.2726, 0.5634, 0.8253], ["O", 0.6467, 0.6771, 0.71], ["Ti", 0.1494, 0.6326, 0.7643], ["Ti", 0.0065, 0.6849, 0.9334], ["O", 0.2578, 0.672, 0.7981], ["O", 0.1852, 0.8524, 0.9563], ["O", 0.5396, 0.1791, 0.764], ["O", 0.0446, 0.5436, 0.9584], ["O", 0.6858, 0.624, 0.8104], ["Ti", 0.9861, 0.8274, 0.6796], ["Mg", 0.9619, 0.9015, 0.8724], ["Mg", 0.351, 0.8325, 0.94], ["O", 0.1475, 0.8275, 0.6674], ["O", 0.0951, 0.171, 0.7212], ["O", 0.2846, 0.819, 0.7519], ["O", 0.6654, 0.6683, 0.9169], ["O", 0.677, 0.0282, 0.7643], ["O", 0.66, 0.1439, 0.7092], ["Ti", 0.3134, 0.3308, 0.8031], ["O", 0.8011, 0.15, 0.9594], ["O", 0.0791, 0.41, 0.8138], ["Ti", 0.6637, 0.3508, 0.7399], ["O", 0.7911, 0.9951, 0.7115], ["Ti", 0.3556, 0.0054, 0.7551], ["Ti", 0.9112, 0.3568, 0.7922], ["Ti", 0.6531, 0.1523, 0.9415], ["O", 0.2035, 0.6693, 0.9132], ["O", 0.4418, 0.686, 0.8484], ["O", 0.1148, 0.91, 0.8468], ["O", 0.3373, 0.5112, 0.7134]]}, "definitions": "The barrier for holes is the channel's valence edge less the insulator's, and that for electrons is the insulator's conduction edge less the channel's. By our own rule, the glass's valence edge passes over one filled level for every 20 anions, which in oxides usually puts it 0.2 to 0.7 eV under the highest, and with nitrogen can put it further. Its conduction edge passes over up to as many empty levels that are spread over fewer than ten atoms.", "run_times": ["r²SCAN and HSE06 on the channel's crystal (4 atoms): 11 s on 16 vCPUs (Intel Xeon).", "melt, quench and vibrations of the glass with PET-MAD, 6 runs (112 atoms): 972 to 2,424 s each on 4 vCPUs (AMD EPYC, Intel Xeon).", "r²SCAN relaxation of the glass in the DFT code, 6 runs (112 atoms): 148 to 806 s each on 16 vCPUs (AMD EPYC).", "levels of the glass in the DFT code, once with HSE06 and twice with dielectric-dependent PBE0, 6 runs (112 atoms): 353 to 775 s each on 16 vCPUs (AMD EPYC, Intel Xeon).", "melt and quench of the insulator on the channel with PET-MAD, 10 runs (289 atoms): 907 to 1,509 s each on 16 vCPUs (AMD EPYC, Intel Xeon).", "r²SCAN relaxation of the stack in the DFT code, 10 runs (379 atoms): 307 to 1,224 s each on 16 vCPUs (AMD EPYC, Intel Xeon)."]}